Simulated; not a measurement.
{"formula": "C10H8HgI2N2S2", "space_group": "C2/c", "property": "Bader charges", "method": {"name": "r²SCAN+rVV10, with Bader's analysis of the density", "program": "our DFT code", "known_error": "In our tests on over 100 crystals, our DFT code's and VASP's mean charges of an element differed by 0.01 e in the median, and by about 0.3 e at most, in perchlorates, where our DFT code's match a calculation with all the electrons."}, "notes": ["Sites are numbered by element in the order of the structure's list, and are given only where an element's atoms differ by 0.05 e or more.", "A Bader charge is not an oxidation state: in a salt it's usually smaller, and in an alloy it also counts how the atoms share the space.", "Our own script averages the atoms' charges, and gives any maximum of the density on a bond between two like atoms of a non-metal or metalloid to those atoms.", "The values leave out spin–orbit coupling.", "The remaining notes are on the crystal's structure and ground state.", "The gap in r²SCAN+rVV10 is typically 20 to 30% too narrow, by our tests.", "With spin–orbit coupling a gap in r²SCAN+rVV10 is usually too narrow, so it needn't be nearer the real one than the gap without."], "structure": {"cell": {"a": 14.015, "b": 10.033, "c": 10.945, "beta": 94.83}, "sites": [["N", "8f", 0.0247, 0.1817, 0.4146], ["H", "8f", 0.0978, 0.3113, 0.8633], ["H", "8f", 0.1082, 0.1406, 0.0266], ["H", "8f", 0.1595, 0.2357, 0.3691], ["H", "8f", 0.1814, 0.4144, 0.5256], ["Hg", "4e", 0, 0.0165, 0.25], ["C", "8f", 0.0392, 0.2991, 0.9207], ["C", "8f", 0.0427, 0.3776, 0.5942], ["C", "8f", 0.045, 0.2032, 0.0119], ["C", "8f", 0.1038, 0.2566, 0.4298], ["C", "8f", 0.116, 0.356, 0.5174], ["S", "8f", 0.0608, 0.5044, 0.706], ["I", "8f", 0.1844, 0.048, 0.733]], "relaxed_in": "r²SCAN+rVV10", "starting_structure": "a measured one from the Crystallography Open Database"}, "values": {"mean_charges_e": {"N": -1.32, "H": 0.09, "Hg": 0.59, "C": 0.18, "S": 0.1, "I": -0.36}, "charges_of_unlike_sites_e": {"C1": 0.0, "C2": -0.19, "C3": 0.55, "C4": 0.55, "C5": 0.0}, "mean_basin_volumes_Å3": {"N": 14.5, "H": 6.8, "Hg": 24.8, "C": 10.4, "S": 23.9, "I": 52.6}}, "ground_state": {"method": "r²SCAN+rVV10", "program": "our DFT code", "energy_above_hull_meV_per_atom": 251, "magnetic_order": "none"}, "notes_on_the_results": {"notes": ["The basins leave out 5% of the cell, where the density is under 0.001 electrons per bohr³."]}, "run_times": {"this_property": ["Our DFT code, r²SCAN+rVV10 single point with Bader charges (50 atoms, 60 k-points): 37 s on 16 vCPUs (AMD EPYC)."]}}